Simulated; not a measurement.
{"formula": "SrGe2B2O8", "space_group": "Pnma", "property": "refractive index and optical absorption", "method": {"name": "r²SCAN by independent particles, moved to HSE06's gap, without excitons, local fields, phonons or spin–orbit coupling", "program": "dft", "known_error": "In our tests on 54 crystals with direct gaps over 1.2 eV, it missed the refractive index measured below the gap by 3% on average, while Abbe numbers were about a quarter too high, and absorption near the edge was often only half the measured."}, "notes": ["The remaining notes are on the crystal's structure and ground state.", "The gap in r²SCAN is typically 20 to 30% too narrow, by our tests."], "structure": {"cell": {"a": 8.271, "b": 8.116, "c": 9.175}, "sites": [["Sr", "4c", 0.1117, 0.25, 0.0702], ["Ge", "8d", 0.052, 0.0528, 0.6898], ["B", "8d", 0.2408, 0.0859, 0.4183], ["O", "4c", 0.3075, 0.25, 0.4357], ["O", "4c", 0.4697, 0.25, 0.8288], ["O", "8d", 0.108, 0.0862, 0.3145], ["O", "8d", 0.1246, 0.0267, 0.8674], ["O", "8d", 0.1951, 0.0038, 0.558]], "relaxed_in": "r²SCAN", "starting_structure": "a measured one from the Crystallography Open Database"}, "values": {"refractive_index_at_long_wavelengths": 1.67, "electronic_permittivity": 2.8, "refractive_index_at_589_nm": 1.69, "birefringence_at_long_wavelengths": 0.005, "birefringence_at_589_nm": 0.005, "abbe_number": 66, "onset_of_direct_absorption_at_1_per_μm_eV": 6.56, "onset_above_band_gap_eV": 0.63, "onset_of_direct_absorption_at_10_per_μm_eV": 7.1, "direct_absorption_at_589_nm_per_μm": 0, "efficiency_of_an_ideal_solar_cell_0.5_μm_thick_by_direct_absorption_percent": 0.0}, "ground_state": {"method": "r²SCAN", "program": "dft", "energy_above_hull_meV_per_atom": 6, "magnetic_order": "none"}, "notes_on_the_results": {"notes": ["Every transition is moved up by 1.24 eV, which makes the least direct gap 5.94 eV, as in HSE06. That is also its band gap.", "The transition across r²SCAN's least direct gap, at Γ, is forbidden or nearly so: its Kane energy 2|p|²/m is under 0.01 eV. The first transition at that point whose mean Kane energy is 1 eV or more lies 0.82 eV higher.", "Direct absorption that is under 1 per μm, but can still matter in a thick piece, begins at the least direct gap of 5.94 eV.", "Some polarisation reaches 1 per μm at 6.34 eV, and at 6.74 eV all of them do, a spread of 0.41 eV. By axis, it is first reached at 6.74 eV along a, 6.34 eV along b and 6.56 eV along c.", "Up to 13 eV, the mean ε₂, smoothed, has peaks of 1.8 at 8.5 eV and 3.2 at 12.3 eV.", "The onsets share the error of HSE06's gap. In our tests on crystals other than halides to which it gave 4 to 6 eV, HSE06 missed 14 measured band gaps by 0.4 eV on average, nearly always too narrow, and 28 edges of absorption by as much, either way."]}, "run_times": {"this_property": ["HSE06 single point with band energies (52 atoms, 8 k-points, bands at 4 k-points): 46 s on 16 vCPUs (AMD EPYC).", "r²SCAN single point with independent-particle optics, 2 runs (52 atoms, 36 k-points): 23 s (1 k-point for the optics, 111 empty bands) and 12 min (159 empty bands) on 16 vCPUs (AMD EPYC).", "Together these used 3.4 vCPU-hours."]}}